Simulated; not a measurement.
{"formula": "YMg4Cu2", "space_group": "Cmmm", "property": "relaxed structure and formation energy", "method": {"name": "r²SCAN", "program": "dft", "known_error": "On alloys and other crystals with few anions or none in our tests, it missed measured formation enthalpies by 0.05 eV per atom and volumes by 1.5% on average. Its competing phases and elements may have used any of our builds. Put on one zero, their energies agreed within 0.13 meV per atom in nine of ten, but about one magnetic run in fifty ended in another state."}, "notes": ["A learned potential took the relaxation's first steps, and DFT finished it. No distortion of lower symmetry was looked for, except any that an order of spins or orbitals brings, so the crystal may be unstable against one.", "The hull is built from a list of measured and predicted phases of these elements, in the same method. Most of those were relaxed by a learned potential and then loosely by DFT, which in a few left the potential's cell as it was.", "In our tests the cohesive energies of 22 transition metals missed by 0.4 eV per atom on average, and a compound carries its elements' errors in proportion.", "The states at the Fermi level are averaged over about 0.1 eV.", "A label such as Mg1 counts that element's sites, in the structure's order.", "The formation energy is relative to hcp Y (ferromagnetic in r²SCAN, unlike the real metal; the moments lower that metal by about 40 meV per Y atom), hcp Mg and fcc Cu.", "Our list of phases has no other structure of this formula, so none was compared."], "structure": {"cell": {"a": 4.159, "b": 16.43, "c": 4.151}, "sites": [["Y", "2a", 0, 0, 0], ["Mg", "4i", 0, 0.3259, 0], ["Mg", "4j", 0, 0.1742, 0.5], ["Cu", "4j", 0, 0.4285, 0.5]], "relaxed_in": "r²SCAN", "before_relaxation": {"source": "a calculated one from the Alexandria database", "space_group": "Cmmm", "cell": {"a": 4.237, "b": 16.261, "c": 4.177}, "sites": [["Y", "2a", 0, 0, 0], ["Mg", "4i", 0, 0.3245, 0], ["Mg", "4j", 0, 0.1748, 0.5], ["Cu", "4j", 0, 0.4267, 0.5]]}}, "values": {"formation_energy_eV_per_atom": -0.093, "energy_above_hull_meV_per_atom": 48, "cohesive_energy_eV_per_atom": 2.77, "band_gap_eV": 0.0, "states_at_fermi_level_per_eV_per_atom": 0.49, "unenhanced_sommerfeld_coefficient_mJ_per_K2_per_mol_of_atoms": 1.15, "density_g_per_cm3": 3.67, "volume_Å3_per_atom": 20.26, "magnetic_order": "none", "dimensions_of_bonding": 3, "is_polar": false, "nearest_neighbours_Å": {"Cu–Cu": 2.35, "Mg–Cu": 2.67, "Y–Cu": 3.16}, "neighbours": {"Y": "8 Cu at 3.16 Å and 8 Mg at 3.54 Å", "Mg1": "2 Cu at 2.67 Å, 8 Mg (4 at 2.94, 2 at 3.24 and 2 at 3.25 Å) and 2 Y at 3.54 Å [distorted cuboctahedron]", "Mg2": "2 Cu at 2.68 Å, 8 Mg (4 at 2.94 and 4 at 3.24 Å) and 2 Y at 3.54 Å [distorted cuboctahedron]", "Cu": "1 Cu at 2.35 Å, 4 Mg (2 at 2.67 and 2 at 2.68 Å) and 4 Y at 3.16 Å"}, "lowest_mixture_of_other_formulas": [{"formula": "Y5Mg16Cu5", "space_group": "Cmcm", "share_of_atoms": 0.634, "formation_energy_eV_per_atom": -0.143, "structure_is_from": "the Materials Project"}, {"formula": "Mg2Cu", "space_group": "Fddd", "share_of_atoms": 0.24, "formation_energy_eV_per_atom": -0.095, "structure_is_from": "the Materials Project"}, {"formula": "YMgCu4", "space_group": "F-43m", "share_of_atoms": 0.125, "formation_energy_eV_per_atom": -0.224, "structure_is_from": "the Materials Project"}], "energy_above_that_mixture_meV_per_atom": 48}, "notes_on_the_results": {"notes": ["No lower state came from starting with parallel or opposed spins."]}, "run_times": {"relaxation_and_ground_state": ["The learned potential PET-MAD, first guess at the structure, which DFT may not use (7 atoms): 15 s on 4 vCPUs (AMD EPYC).", "r²SCAN single point, 7 runs (7 atoms): from 9 s (280 k-points, light settings) to 22 s (280 k-points, spin-polarised, light settings) on 4 vCPUs, summing to 95 s.", "r²SCAN single point, 4 runs (14 atoms, spin-polarised, light settings): from 10 s to 24 s (both of those: 144 k-points) on 16 vCPUs (Intel Xeon), summing to 73 s.", "r²SCAN relaxation, 2 runs (7 atoms, 7 steps): 13 s (576 k-points) and 21 s (270 k-points) on 16 vCPUs (Intel Xeon).", "r²SCAN single point with band energies (7 atoms, 320 k-points, bands at 258 k-points): 6 s on 16 vCPUs (Intel Xeon).", "Together these used 37 vCPU-minutes."]}}